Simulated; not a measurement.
{"formula": "MnCmGe2O7", "space_group": "Cmme", "property": "effective masses", "method": {"name": "r²SCAN+U without spin–orbit coupling or phonons, as the bare bands' conductivity masses, averaged over each edge's carriers at 300 K", "program": "The DFT code and BoltzTraP2 26.3.1"}, "notes": ["A carrier's mass is the harmonic mean over directions.", "The distance to the next band is the least at one k-point, among the states within 0.1 eV of the edge.", "The moments are held in their order, which a real crystal may have lost at 300 K. Another order, even of nearly the same energy, can halve or double a heavy mass.", "These masses can depend strongly on the U, and with the same U two codes differed by a quarter in one of our tests. Real carriers in such a crystal may hop as small polarons, which are left out.", "In reality an actinide's 5f bands are much changed by spin–orbit coupling and by correlation, which are left out, so the figures for any edge that is made of them are only a rough guide.", "The remaining notes are on the crystal's structure and ground state.", "Nearly all the compounds of Cm from which the hull is built are copies of like elements' compounds, so a missing competing phase is likelier than usual.", "In our tests on oxides, the gap in r²SCAN with a U missed measured ones by 0.5 eV on average, and was about as often too wide as too narrow.", "With spin–orbit coupling a gap in r²SCAN+U is usually too narrow, so it needn't be nearer the real one than the gap without.", "r²SCAN+U can choose the wrong magnetic order, or give one to a crystal that really has none."], "caution": "Some of these results are doubtful; see the notes after them.", "values": {"electron_mass_mₑ": 7.4, "electron_masses_by_direction_mₑ": {"along c": 3.8, "along b": 12, "along a": 17}, "electron_density_of_states_mass_mₑ": 4.9, "effective_density_of_conduction_states_at_300_K_per_cm3": 2.8e+20, "distance_to_the_next_conduction_band_of_its_spin_eV": 0.0, "hole_mass_mₑ": 4.5, "hole_masses_by_direction_mₑ": {"along b": 2.5, "along c": 6.5, "along a": 9.7}, "hole_density_of_states_mass_mₑ": 4.2, "effective_density_of_valence_states_at_300_K_per_cm3": 2.2e+20, "distance_to_the_next_valence_band_of_its_spin_eV": 0.0}, "structure": {"cell": {"a": 7.931, "b": 13.758, "c": 4.747}, "sites": [["Mn", "4e", 0.25, 0.25, 0], ["Cm", "4a", 0.25, 0, 0], ["Ge", "8m", 0, 0.1397, 0.4808], ["O", "4g", 0, 0.25, 0.6885], ["O", "8m", 0, 0.0496, 0.7354], ["O", "16o", 0.1713, 0.1478, 0.2427]], "relaxed_in": "r²SCAN+U (U = 1.7 eV on Mn)", "starting_structure": "a guess, made by putting other elements into another crystal's structure, with its cell estimated from like compounds, by learned potentials and a fit to DFT's volumes"}, "ground_state": {"method": "r²SCAN+U", "program": "dft", "energy_above_hull_meV_per_atom": 3, "magnetic_order": "antiferromagnetic"}, "notes_on_the_results": {"notes": ["The gap of these bands, 1.55 eV, is well under HSE06's, 3.29, so their edges may be other states than the real ones, or have other shapes.", "The magnetic cell is twice as large as the crystal's primitive cell. That folds the bands, so the next band can be the same one, brought from another wavevector.", "The remaining notes are on the crystal's structure and ground state.", "The ground state's band edges weren't searched for again with spin–orbit coupling, so its gap with that may be too wide."], "on_the_method": {"known_error": "We have no test on magnets or on bands as narrow as its electrons' and holes', whose masses depend strongly on the functional and the U, and whose real carriers often hop as small polarons."}}, "run_times": {"this_property": ["r²SCAN+U single point with band energies, 7 runs (44 atoms, 72 k-points, spin-polarised): from 48 s (bands at 32 k-points) to 6.8 min (bands at 160 k-points) on 16 vCPUs, summing to 30 min.", "BoltzTraP2, band interpolation and Boltzmann transport (44 atoms, 28 bands, 260 irreducible k-points): 6 s on 4 vCPUs (Intel Xeon).", "Together these used 8.1 vCPU-hours."]}}